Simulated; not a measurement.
{"formula": "Tl2SbCl3F2", "space_group": "P-1", "property": "relaxed structure and formation energy", "method": {"name": "r²SCAN+rVV10", "program": "our DFT code"}, "notes": ["A learned potential took the relaxation's first steps, and DFT finished it. No distortion of lower symmetry was looked for, except any that an order of spins or orbitals brings, so the crystal may be unstable against one.", "The values with spin–orbit coupling rest on a further run, with no atom moved. All the others leave it out. In our tests on six compounds, our DFT code and VASP differed by 0.01 eV per atom on average in the coupling's effect on the formation energy.", "The hull is built from a list of measured and predicted phases of these elements, in the same method. Most of those were relaxed by a learned potential and then loosely by DFT, which in a few left the potential's cell as it was.", "Without spin–orbit coupling, which lowers free atoms of Tl, Pb, Bi and Po, the cohesive energy is too high.", "A label such as Tl1 counts that element's sites, in the structure's order.", "The formation energy is relative to hcp Tl, rhombohedral Sb, Cl₂ molecules and F₂ molecules.", "Our list of phases has no other structure of this formula, so none was compared.", "Without spin–orbit coupling, the gap in r²SCAN+rVV10 of a halide of Tl or Pb is typically about 10% too narrow.", "With spin–orbit coupling a gap in r²SCAN+rVV10 is usually too narrow, so it needn't be nearer the real one than the gap without."], "values": {"formation_energy_eV_per_atom": -1.634, "energy_above_hull_meV_per_atom": 5, "cohesive_energy_eV_per_atom": 3.29, "band_gap_eV": 3.07, "gap_is_direct": true, "least_direct_gap_eV": 3.07, "density_g_per_cm3": 5.73, "volume_Å3_per_atom": 24.45, "magnetic_order": "none", "formation_energy_with_spin_orbit_eV_per_atom": -1.581, "band_gap_with_spin_orbit_eV": 2.82, "least_direct_gap_with_spin_orbit_eV": 2.82, "dimensions_of_bonding": 3, "is_polar": false, "nearest_neighbours_Å": {"Sb–F": 1.96, "Sb–Cl": 2.65, "Tl–F": 2.95}, "neighbours": {"Tl1": "3 F (1 at 2.95, 1 at 3.00 and 1 at 3.10 Å) and 6 Cl at 3.12 to 3.35 Å", "Tl2": "3 F (1 at 3.10, 1 at 3.12 and 1 at 3.14 Å) and 6 Cl at 3.26 to 3.38 Å", "Tl3": "3 F (1 at 2.95, 1 at 2.97 and 1 at 3.12 Å) and 4 Cl (1 at 3.17, 1 at 3.18 and 2 at 3.20 Å) [2 more Cl at 3.42 to 3.44 Å]", "Sb1": "6 Cl (2 at 2.65 and 4 at 2.66 Å) [SbCl₆ octahedron]", "Sb2": "3 F (2 at 1.96 and 1 at 1.98 Å) and 3 Cl (1 at 2.82, 1 at 3.05 and 1 at 3.08 Å)", "Cl1": "2 Sb at 2.82 Å (180° apart) and 4 Tl (2 at 3.35 and 2 at 3.44 Å)", "Cl2, Cl4 and Cl5": "1 Sb at 2.65 to 2.66 Å and 4 Tl at 3.18 to 3.38 Å", "Cl3": "2 Sb at 3.05 and 3.08 Å and 4 Tl at 3.12 to 3.42 Å", "F1, F2 and F3": "1 Sb at 1.96 to 1.98 Å and 3 Tl at 2.95 to 3.14 Å"}, "shortest_distances_of_other_pairs_Å": {"Sb–Sb": 3.54, "Tl–Sb": 3.9}, "lowest_mixture_of_other_formulas": [{"formula": "Tl2SbCl5", "space_group": "P2_1/c", "share_of_atoms": 0.385, "formation_energy_eV_per_atom": -1.181, "structure_is_by_analogy": true}, {"formula": "TlSb4F13", "space_group": "I-4", "share_of_atoms": 0.346, "formation_energy_eV_per_atom": -2.477}, {"formula": "TlCl", "space_group": "Pm-3m", "share_of_atoms": 0.269, "formation_energy_eV_per_atom": -1.214, "structure_is_from": "the Materials Project"}], "energy_above_that_mixture_meV_per_atom": 5}, "structure": {"cell": {"a": 7.322, "b": 7.357, "c": 12.66, "alpha": 84.56, "beta": 79.27, "gamma": 61.14}, "sites": [["Tl", "2i", 0.1005, 1.0038, 0.681], ["Tl", "2i", 0.309, 0.3321, 0.0841], ["Tl", "2i", 0.4323, 0.3397, 0.6906], ["Sb", "1a", 0, 0, 0], ["Sb", "2i", 0.1969, 0.338, 0.3973], ["Cl", "1f", 0.5, 0, 0.5], ["Cl", "2i", 0.1462, 0.6684, 0.8783], ["Cl", "2i", 0.2008, 0.6965, 0.4984], ["Cl", "2i", 0.273, 0.1047, 0.8809], ["Cl", "2i", 0.292, 0.7741, 0.1227], ["F", "2i", 0.0186, 0.5472, 0.2993], ["F", "2i", 0.228, 0.1259, 0.3025], ["F", "2i", 0.4413, 0.3369, 0.3023]], "relaxed_in": "r²SCAN+rVV10", "before_relaxation": {"source": "a guess, made by putting other elements into another crystal's structure, and relaxing or resizing it with learned potentials", "space_group": "P-1", "cell": {"a": 7.428, "b": 7.446, "c": 12.838, "alpha": 84.6, "beta": 78.83, "gamma": 60.69}, "sites": [["Tl", "2i", 0.1067, 0.9962, 0.6809], ["Tl", "2i", 0.3043, 0.3318, 0.0875], ["Tl", "2i", 0.4385, 0.3337, 0.6949], ["Sb", "1a", 0, 0, 0], ["Sb", "2i", 0.1952, 0.3396, 0.3996], ["Cl", "1f", 0.5, 0, 0.5], ["Cl", "2i", 0.1464, 0.6667, 0.8799], ["Cl", "2i", 0.1957, 0.6964, 0.4953], ["Cl", "2i", 0.2734, 0.103, 0.8826], ["Cl", "2i", 0.2886, 0.7728, 0.1218], ["F", "2i", 0.0123, 0.5517, 0.3064], ["F", "2i", 0.2251, 0.1307, 0.3036], ["F", "2i", 0.4366, 0.3377, 0.3021]]}}, "notes_on_the_results": {"notes": ["Through its 6 Cl and 3 F, Tl1 shares faces with 1 Tl and 1 Sb, edges with 6 Tl and 4 Sb, and corners with 5 Tl and 1 Sb. Through its 6 Cl and 3 F, Tl2 shares faces with 1 Tl and 1 Sb, edges with 9 Tl and 3 Sb, and corners with 3 Tl. Through its 4 Cl and 3 F, Tl3 shares faces with 2 Tl, edges with 5 Tl and 1 Sb, and corners with 1 Tl and 6 Sb. Through its 6 Cl, Sb1 shares faces with 2 Tl, edges with 6 Tl, and corners with 6 Tl. Through its 3 Cl and 3 F, Sb2 shares a face with 1 Tl, edges with 5 Tl and 1 Sb, and corners with 4 Tl and 1 Sb (Sb–Cl–Sb 180°).", "The relaxed crystal is itself among the listed phases, one built by analogy with a form of Rb₂SbCl₃F₂.", "No moments survive from a start with parallel spins.", "The band gap is direct, at the zone-boundary point k = (0, 0, 0.5). The conduction bands are as low at the zone-boundary point k = (0.5, 0.5, 0), to within 0.01 eV. Here k is in the reciprocal axes of the conventional cell."], "on_the_method": {"known_error": "On compounds with a large volume per atom in our tests, it missed measured formation enthalpies by 0.06 eV per atom and volumes by 1.7% on average. Its competing phases and elements may have used any of our builds. Put on one zero, their energies agreed within 0.13 meV per atom in nine of ten, but about one magnetic run in fifty ended in another state."}}, "run_times": {"relaxation_and_ground_state": ["The learned potential PET-MAD, first guess at the structure, which DFT may not use (24 atoms): 14 s on 4 vCPUs (AMD EPYC).", "Our DFT code, r²SCAN+rVV10 single point (24 atoms, 18 k-points, spin-polarised): 6 s on 16 vCPUs (AMD EPYC).", "Our DFT code, r²SCAN+rVV10 single point (24 atoms, 12 k-points): 19 s on 4 vCPUs (Intel Xeon).", "Our DFT code, r²SCAN+rVV10 relaxation, 2 runs (24 atoms): 28 s (75 k-points, 2 steps) and 29 s (18 k-points, 8 steps) on 16 vCPUs (Intel Xeon).", "Our DFT code, r²SCAN+rVV10 single point with band energies, 3 runs (24 atoms, 18 k-points): from 15 s (bands at 15 k-points) to 21 s (bands at 44 k-points) on 16 vCPUs, summing to 57 s.", "Our DFT code, r²SCAN+rVV10+SOC single point with band energies, 2 runs (24 atoms, 12 k-points): 24 s (bands at 11 k-points) and 43 s (with a search for the band edges over many further k-points) on 16 vCPUs (Intel Xeon).", "Together these used 52 vCPU-minutes."]}}